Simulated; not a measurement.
{"property": "adsorption energy", "adsorbate": "SiH2(NHtBu)2", "adsorbate_name": "bis(tert-butylamino)silane", "adsorbate_formula": "C8H22N2Si", "surface": "bare W(110)", "series": ["Adsorption of the disubstituted silanes, SiH2X2, on bare W(110), changing the group X", "Adsorption of SiH2(NHtBu)2 on the close-packed faces of bare metals, changing the metal", "Adsorption of SiH2(NHtBu)2 on the metals, nitrides and oxides that meet in selective deposition, changing the surface"], "definition": "The energy of the slab with one adsorbate, less those of the relaxed clean slab and the free adsorbate, so that a negative one means binding. It has no zero-point, thermal or spin–orbit term.", "method": "Plane-wave PAW DFT, with a dipole correction and Gaussian smearing of 0.2 eV, extrapolated to none. r²SCAN+rVV10 relaxed the slabs at a cutoff of 570 eV with a shifted 2×2 mesh, and their energies are single points with a shifted 3×3 mesh. rev-vdW-DF2 and vdW-DF2 each relaxed the lowest structure and its references again, with no search of its own (so a looser form may be lower in it) and with the slab scaled to its own lattice, at 510 eV (570 for vdW-DF2). The free adsorbate is in a box, at Γ with 0.01 eV of smearing, relaxed from a conformer that the learned potential OrbMol chose. The DFT code's cutoffs are the middle of a smooth edge, and its single points have its search for lower electronic states. The slab's runs have no spin.", "slab": "The slab was cut from the bulk crystal, with 4 atomic layers. The lowest 2 are held at the bulk's places. Its pattern was then repeated in a wider cell. Its cell has 84 W, and one adsorbate on one side, which is 0.67 per nm².", "search": "The learned potential PET-MAD with D3 and another learned potential proposed poses from 240 starts and 48 further moves. DFT took a few steps in 8 trials, and went on to relax 3. The search was for the whole molecule, and didn't look for its reactions, whose products may lie much lower. Starts were put in contact, so a barrier may lie between the gas and a structure here.", "known_errors": "Against 16 measured energies of NH₃ and small organic molecules on Cu, Ag, Au and Pt, r²SCAN+rVV10 failed our check. It missed them by 0.22 eV on average (31% of their mean), always binding too strongly, and changes between like cases by 0.22 eV (42%). The other methods' errors in the energies were 11% in rev-vdW-DF2, 34% in vdW-DF2 and 55% in RPBE (4 cases). None of those adsorbates had Si. Against the RPA on its own structures, on Cu, Ru, Mo and TiN, r²SCAN+rVV10 bound molecules more strongly by 0.42 eV on average (44%, in 38 cases), and atoms and radicals by 0.45 eV (12%, in 17). rev-vdW-DF2 did so by 21% and 13%. In 70 random cases, two searches that were at least as thorough as this one differed by over 0.05 eV in five (by up to 1.2 eV, or about 50%), and in a sixth only one of them found a minimum with the molecule whole. So a lower structure is missed in a few per cent or more. In 25 cases, 1.3 to 2 times the area moved the energy by 0.02 eV on average (1%), and 0.19 at most. On ten metallic faces two more held layers moved CO's and O's energies by 0.06 eV on average (2%), and by 0.13 at most.", "adsorption_energy_eV": {"r²SCAN+rVV10": -4.04, "rev-vdW-DF2": -3.56, "vdW-DF2": -2.04}, "agreement": "The 3 functionals agree on the sign. They span 2.00 eV, or 50% of r²SCAN+rVV10's value.", "log10_of_the_desorption_rate_per_s": {"about": "Only an estimate, which takes the binding energy for the barrier. Its prefactor of 1e16 per second is assumed, and could be off by two or three powers of ten. Each 0.1 eV of error in the energy is about another, and r²SCAN+rVV10 mostly binds too strongly, so the true rate is probably higher, and may lie outside the range. A reaction may come first.", "150 °C": {"r²SCAN+rVV10": -32, "range_over_the_functionals": [-32, -8]}, "300 °C": {"r²SCAN+rVV10": -20, "range_over_the_functionals": [-20, -2]}}, "in_r²SCAN+rVV10": {"geometry": {"about": "A bond here is a distance within 0.4 Å of the sum of two covalent radii, or 0.3 Å with H.", "binding": "Its Si is bonded to 4 W of the surface; 2 of its H are each bonded to 1 W of the surface; 2 of its N are each bonded to 1 W of the surface.", "bonds_to_the_surface": {"adsorbate Si (which had bonds to 2 H and 2 N) to surface W": {"ang": [2.49, 2.5, 2.87, 2.87], "bond_index_ICOBI": [0.38, 0.38, 0.13, 0.13]}, "adsorbate H (which had bonds to 1 Si) to surface W": {"ang": [1.81, 1.82], "bond_index_ICOBI": [0.31, 0.31]}, "adsorbate N (which had bonds to 1 C, 1 H and 1 Si) to surface W": {"ang": [2.5, 2.5], "bond_index_ICOBI": [0.29, 0.29]}}, "height_of_its_lowest_Si_over_the_outermost_W_ang": 1.86, "its_most_changed_bonds_free_and_adsorbed_ang": {"Si–H": [[1.484, 1.689], [1.489, 1.688]], "Si–N": [[1.712, 1.801], [1.72, 1.801]], "C–N": [[1.468, 1.503], [1.469, 1.502]]}, "largest_move_in_the_slab_but_for_H_ang": {"W": 0.14}, "shortest_distance_to_its_periodic_images_ang": 4.93}, "parts_of_the_energy_eV": {"straining_the_slab": 0.33, "straining_the_adsorbate": 2.31, "between_its_periodic_images_without_the_slab": 0.0, "joining_the_two_in_those_shapes": -6.68}, "rVV10's_term_within_the_whole_eV": -1.03, "bader_charges_e": {"net_on_the_adsorbate's_atoms": -0.55, "at_its_closest_bonds_before_and_after": {"adsorbate H (which had bonds to 1 Si)": [-0.72, -0.6], "adsorbate Si (which had bonds to 2 H and 2 N)": [3.03, 2.11], "adsorbate N (which had bonds to 1 C, 1 H and 1 Si)": [-1.55, -1.48], "surface W": [-0.06, 0.13]}}, "dipole_of_the_free_adsorbate_debye": 1.26, "work_function_clean_and_covered_eV": [4.99, 3.63], "d_band_centre_of_the_clean_site_from_the_fermi_level_eV": {"W": 0.01}, "other_relaxed_structures": [{"binding": "Its Si is bonded to 3 W of the surface; 2 of its H are each bonded to 1 W of the surface; 1 of its N is bonded to 1 W of the surface.", "closest_bonds": ["adsorbate Si (which had bonds to 2 H and 2 N) to surface W, 2.54 Å", "adsorbate Si (which had bonds to 2 H and 2 N) to surface W, 2.55 Å"], "energy_from_the_same_zero_eV": -3.98}], "structure": {"about": "In Å, from the slab's nearest atom, with z along the outward normal.", "cell_ang": [[12.938, 0.0, 0.0], [-5.986, 11.47, 0.0], [0.0, 0.0, 31.0]], "adsorbate": ["Si 1.39 -0.84 1.89", "H 2.81 -1.75 1.82", "H -0.03 0.07 1.81", "C 0.17 -2.52 4.98", "C 0.76 -3.15 3.71", "C 0.09 -4.50 3.48", "C 2.26 -3.34 3.87", "N 0.45 -2.22 2.58", "H 0.39 -3.14 5.85", "H 0.59 -1.52 5.16", "H -0.91 -2.42 4.89", "H 0.56 -5.02 2.65", "H 0.19 -5.13 4.37", "H -0.97 -4.38 3.25", "H 2.45 -4.03 4.70", "H 2.78 -2.40 4.08", "H 2.70 -3.78 2.97", "H -0.52 -1.93 2.69", "C 2.71 2.81 3.49", "C 2.01 1.47 3.71", "C 0.51 1.70 3.83", "C 2.55 0.83 4.99", "N 2.32 0.54 2.58", "H 3.78 2.67 3.29", "H 2.27 3.35 2.65", "H 2.61 3.44 4.38", "H 0.10 2.15 2.92", "H -0.03 0.78 4.03", "H 0.32 2.39 4.65", "H 3.64 0.71 4.93", "H 2.11 -0.15 5.15", "H 2.33 1.46 5.85", "H 3.29 0.25 2.69"], "nearest_atoms_of_the_slab": ["W 0.00 0.00 0.00", "W 2.78 -1.68 0.00", "W 2.57 1.11 0.16", "W 0.21 -2.79 0.16", "W 0.43 -5.49 0.04", "W 2.35 3.81 0.04", "W -0.16 2.74 0.02", "W 2.94 -4.42 0.02", "W -2.51 -1.13 0.02", "W 5.29 -0.55 0.02", "W -2.29 -3.84 0.03", "W 5.07 2.16 0.03", "W -2.68 1.62 -0.01", "W 5.46 -3.31 -0.01"]}}, "as_the_other_functionals_relaxed_it": {"rev-vdW-DF2": {"lattice_longer_by_percent": 0.3, "bond_from_its_Si_to_W_ang": 2.5}, "vdW-DF2": {"lattice_longer_by_percent": 2.7, "binding": "Its Si is bonded to 2 W of the surface; 2 of its H are each bonded to 1 W of the surface; 1 of its N is bonded to 1 W of the surface.", "bond_from_its_Si_to_W_ang": 2.63}}, "orbital_levels_from_the_vacuum_eV": {"about": "An empty level within 1.2 eV of the vacuum is left out.", "r²SCAN+rVV10": {"free_adsorbate": {"highest_filled": -5.37}}}, "runs_below": "They are those on the slab with its adsorbate, and any that ran out of memory. The references' had like inputs, and are left out with their warnings. The first steps were stopped after six on purpose, which the DFT code can call a failure.", "run_times": ["relaxations with a learned potential, and not DFT (117 atoms): 37 s on one shared H100.", "search for poses with the learned potential PET-MAD-S 1.6.0 and D3 (117 atoms): 1,714 s on 16 vCPUs (AMD EPYC).", "r²SCAN+rVV10 first steps from several poses in the DFT code, 2 runs (117 atoms): 2,463 to 3,509 s each on 8 vCPUs (AMD EPYC).", "r²SCAN+rVV10 relaxation, 3 runs (117 atoms): 162 to 1,501 s each on 8 vCPUs (AMD EPYC, Intel Xeon).", "r²SCAN+rVV10 single point, 2 runs (117 atoms): 424 to 660 s each on 16 vCPUs (AMD EPYC).", "rev-vdW-DF2 relaxation (117 atoms): 770 s on 8 vCPUs (AMD EPYC).", "rev-vdW-DF2 single point (117 atoms): 85 s on 16 vCPUs (AMD EPYC).", "run in the DFT code that needed more memory: 141 s on 8 vCPUs (AMD EPYC).", "vdW-DF2 relaxation (117 atoms): 698 s on 16 vCPUs (AMD EPYC).", "vdW-DF2 single point (117 atoms): 113 s on 16 vCPUs (AMD EPYC)."]}